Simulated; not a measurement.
{"formula": "Cs2TeO3", "space_group": "P321", "property": "Raman spectrum", "method": {"name": "harmonic modes at Γ, from force constants by displacements in r²SCAN+rVV10, and Born charges and Raman tensors by perturbation theory in r²SCAN, with Placzek's formula for a powder's areas at 532 nm and 300 K, off resonance", "program": "The DFT code, with our own scripts for the modes, their symmetries and their areas", "known_error": "In our tests on 40 insulators, half of 110 measured Raman lines were met within 1.4%, and nine in ten within 7%; the line of largest area was the one that is measured strongest in 8 of 10 crystals (whose spectra we took from memory), and no efficiency was set against a measured one."}, "notes": ["Strongest means of largest area. Widths aren't calculated, and a narrow line may stand taller.", "Only a few kinds of bond are examined in naming a mode's motion, so it may also stretch others.", "Polar modes are given at their transverse frequencies, with only the Raman area that is scattered within about 15 cm⁻¹ of those. Their longitudinal and oblique waves scatter at other frequencies, and are left out of the lines, the total and the shares.", "Stability away from Γ wasn't calculated.", "The values leave out spin–orbit coupling.", "The remaining notes are on the crystal's structure and ground state.", "The gap in r²SCAN+rVV10 is typically 20 to 30% too narrow, by our tests."], "values": {"lines_allowed_by_symmetry": 16, "strongest_line_cm-1": 767, "strongest_line_percent_of_area": 42, "strongest_line_efficiency_1e-9_per_cm_per_sr": 140, "total_efficiency_1e-9_per_cm_per_sr": 330, "lines": [{"frequency_cm-1": 48, "symmetry": "E", "area_percent_of_strongest": null, "kinetic_energy_and_motion": "Cs 84%"}, {"frequency_cm-1": 54, "symmetry": "E", "area_percent_of_strongest": 7, "kinetic_energy_and_motion": "Cs 66%, Te 27%"}, {"frequency_cm-1": 61, "symmetry": "A1", "area_percent_of_strongest": 2, "kinetic_energy_and_motion": "Cs 86%"}, {"frequency_cm-1": 66, "symmetry": "E", "area_percent_of_strongest": "<1", "kinetic_energy_and_motion": "Cs 72%, Te 19%"}, {"frequency_cm-1": 73, "symmetry": "E", "area_percent_of_strongest": 8, "kinetic_energy_and_motion": "Te 51%, Cs 35%; shifts TeO₃ groups"}, {"frequency_cm-1": 89, "symmetry": "A1", "area_percent_of_strongest": 6, "kinetic_energy_and_motion": "O 76%; turns TeO₃ groups"}, {"frequency_cm-1": 92, "symmetry": "E", "area_percent_of_strongest": 2, "kinetic_energy_and_motion": "Cs 60%, Te 30%"}, {"frequency_cm-1": 103, "symmetry": "A1", "area_percent_of_strongest": 3, "kinetic_energy_and_motion": "Te 62%, O 37%; shifts TeO₃ groups"}, {"frequency_cm-1": 104, "symmetry": "E", "area_percent_of_strongest": 6, "kinetic_energy_and_motion": "O 93%; turns TeO₃ groups"}, {"frequency_cm-1": 110, "symmetry": "E", "area_percent_of_strongest": 3, "kinetic_energy_and_motion": "O 82%, Cs 16%; turns TeO₃ groups"}, {"frequency_cm-1": 287, "symmetry": "E", "area_percent_of_strongest": 13, "kinetic_energy_and_motion": "O 93%; bends TeO₃ groups"}, {"frequency_cm-1": 289, "symmetry": "E", "area_percent_of_strongest": 27, "kinetic_energy_and_motion": "O 93%; bends TeO₃ groups"}, {"frequency_cm-1": 351, "symmetry": "A1", "area_percent_of_strongest": 4, "kinetic_energy_and_motion": "O 86%; bends TeO₃ groups"}, {"frequency_cm-1": 715, "symmetry": "E", "area_percent_of_strongest": 8, "kinetic_energy_and_motion": "O 87%; stretches Te–O antisymmetrically"}, {"frequency_cm-1": 718, "symmetry": "E", "area_percent_of_strongest": 47, "kinetic_energy_and_motion": "O 87%; stretches Te–O antisymmetrically"}, {"frequency_cm-1": 767, "symmetry": "A1", "area_percent_of_strongest": 100, "kinetic_energy_and_motion": "O 93%; stretches Te–O symmetrically"}], "optical_modes_by_where_symmetry_allows_them": {"Raman": "5A1", "infrared": "6A2", "Raman and infrared": "11E"}, "mean_electronic_permittivity": 2.88}, "structure": {"cell": {"a": 6.721, "c": 7.867}, "sites": [["Cs", "1a", 0, 0, 0], ["Cs", "1b", 0, 0, 0.5], ["Cs", "2d", "1/3", "2/3", 0.1342], ["Te", "2d", "1/3", "2/3", 0.6573], ["O", "6g", 0.14, 0.3898, 0.7653]], "relaxed_in": "r²SCAN+rVV10", "starting_structure": "a calculated one from the Materials Project"}, "ground_state": {"method": "r²SCAN+rVV10", "program": "dft", "energy_above_hull_meV_per_atom": 0, "magnetic_order": "none"}, "notes_on_the_results": {"notes": ["Its lines under 50 cm⁻¹ aren't counted among the strongest, in the shares or in the efficiencies. They lie close to the laser's own line, and their areas go nearly as the inverse square of an unsure frequency. As calculated, and in percent of the strongest line above 50 cm⁻¹, the area is 3 at 48 cm⁻¹.", "In the vibration at 767 cm⁻¹, with the largest move of an atom taken as 0.1 Å, the first-order changes of length include +0.11 Å for Te–O (1.86 Å long) and −0.09 to 0.00 Å for Cs–O (2.95 to 3.34 Å long, and changing most at 2.95)."]}, "run_times": {"this_property": ["r²SCAN+rVV10 finite-difference Γ-point phonons with their ground state (12 atoms, 36 k-points): 54 s on 16 vCPUs (Intel Xeon).", "r²SCAN DFPT permittivity and Born charges with their ground state (12 atoms, 36 k-points, further k-points of its own for the field's response): 11 s on 16 vCPUs (AMD EPYC).", "r²SCAN DFPT Raman tensors and χ⁽²⁾ with their ground state (12 atoms, 18 k-points, 3×3×3 k-mesh for the density and further k-points of its own for the field's response): 47 s on 16 vCPUs (AMD EPYC).", "Together these used 30 vCPU-minutes."]}}